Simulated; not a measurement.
{"formula": "C6H12O4S", "space_group": "P2_1", "property": "Bader charges", "method": {"name": "r²SCAN+rVV10, with Bader's analysis of the density", "program": "our DFT code", "known_error": "In our tests on over 100 crystals, our DFT code's and VASP's mean charges of an element differed by 0.01 e in the median, and by about 0.3 e at most, in perchlorates, where our DFT code's match a calculation with all the electrons."}, "notes": ["Sites are numbered by element in the order of the structure's list, and are given only where an element's atoms differ by 0.05 e or more.", "A Bader charge is not an oxidation state: in a salt it's usually smaller, and in an alloy it also counts how the atoms share the space.", "Our own script averages the atoms' charges, and gives any maximum of the density on a bond between two like atoms of a non-metal or metalloid to those atoms.", "The remaining notes are on the crystal's structure and ground state.", "In a crystal of molecules, the gap in r²SCAN+rVV10 was typically 35 to 45% narrower than by G₀W₀ in our tests."], "values": {"mean_charges_e": {"C": 0.31, "H": 0.24, "O": -1.19, "S": -0.02}, "charges_of_unlike_sites_e": {"C1": 0.49, "C2": -0.11, "C3": -0.09, "C4": 0.55, "C5": 0.52, "C6": 0.51, "H1": 0.06, "H2": 0.07, "H3": 0.05, "H4": 0.64, "H5": 0.03, "H6": 0.04, "H7": 0.03, "H8": 0.07, "H9": 0.64, "H10": 0.62, "H11": 0.62, "H12": 0.03}, "mean_basin_volumes_Å3": {"C": 6.8, "H": 4.6, "O": 14.5, "S": 25.8}}, "structure": {"cell": {"a": 4.646, "b": 8.053, "c": 9.609, "beta": 94.4}, "sites": [["C", "2a", 0.1712, 0, 0.3536], ["C", "2a", 0.1661, 0.9932, 0.0906], ["C", "2a", 0.2, 0.2783, 0.2391], ["C", "2a", 0.2471, 0.901, 0.2259], ["C", "2a", 0.2643, 0.4633, 0.2518], ["C", "2a", 0.3054, 0.1722, 0.3654], ["H", "2a", -0.0366, 0.2686, 0.2244], ["H", "2a", 0.0681, 0.5104, 0.9205], ["H", "2a", 0.064, 0.515, 0.6528], ["H", "2a", 0.0928, 0.8357, 0.4949], ["H", "2a", 0.1159, 0.7876, 0.2241], ["H", "2a", 0.1563, 0.5249, 0.161], ["H", "2a", 0.1697, 0.5115, 0.3449], ["H", "2a", 0.2318, 0.9214, 0.0021], ["H", "2a", 0.3816, 0.3055, 0.5364], ["H", "2a", 0.3552, 0.9924, 0.6492], ["H", "2a", 0.4348, 0.2402, 0.7695], ["H", "2a", 0.4586, 0.6631, 0.6281], ["O", "2a", 0.219, 0.2419, 0.4925], ["O", "2a", 0.2594, 0.9073, 0.4766], ["O", "2a", 0.4377, 1.0072, 0.7453], ["O", "2a", 0.4549, 0.36, 0.7579], ["S", "2a", 0.3418, 0.1932, 0.0825]], "relaxed_in": "r²SCAN+rVV10", "starting_structure": "a measured one from the Crystallography Open Database"}, "ground_state": {"method": "r²SCAN+rVV10", "program": "our DFT code", "energy_above_hull_meV_per_atom": 159, "magnetic_order": "none"}, "notes_on_the_results": {"notes": ["The remaining notes are on the crystal's structure and ground state.", "Its volume ends 6% smaller than in the measured structure from which it began. The calculation leaves out thermal and zero-point expansion."]}, "run_times": {"this_property": ["Our DFT code, r²SCAN+rVV10 single point with Bader charges (46 atoms, 108 k-points): 22 s on 16 vCPUs (AMD EPYC)."]}}